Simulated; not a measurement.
{"formula": "ZrPdSi", "space_group": "Pnma", "property": "a calculation that gave no result", "of": {"calculation": "a search for hops corrected by DFT", "settings": {"ion": "Pd", "by": "interstitial", "directions": 3}}, "method": {"name": "a search for hops corrected by DFT, for the crystal as relaxed in r²SCAN", "program": "UPET 0.3.1, and the DFT code"}, "structure": {"cell": {"a": 6.637, "b": 3.898, "c": 7.614}, "sites": [["Zr", "4c", 0.026, 0.25, 0.1807], ["Pd", "4c", 0.1427, 0.25, 0.5616], ["Si", "4c", 0.2612, 0.25, 0.8774]], "relaxed_in": "r²SCAN", "starting_structure": "a calculated one from the Materials Project"}, "ground_state": {"method": "r²SCAN", "program": "dft", "energy_above_hull_meV_per_atom": 0, "magnetic_order": "none"}, "notes_on_the_results": {"notes": ["No barrier is given for interstitial Pd in all three directions, since DFT didn't settle the saddle in 10 steps from the learned potential's structure. The search ran in the learned potential PET-MAD, in a supercell of 48 atoms that repeats every 10.1 Å, with the crystal's lattice held. The interstitial is neutral, since the crystal is a metal. As the potential relaxes it in this supercell, without DFT, the interstitial can rest in several forms. Form A is at (0.11, 0.75, 0.15), with 2 Si at 2.29 to 2.51 Å, 2 Pd at 2.39 to 2.73 Å and 3 Zr at 2.44 to 2.78 Å. Form B, which is 0.71 eV higher, is at (0.25, 0.25, 0.12), with 1 Si at 2.25 Å, 2 Zr at 2.29 to 2.59 Å and 2 Pd at 2.47 Å. Energies are counted from the interstitial's lowest form, and the potential's values, in the same supercell, are in brackets. Those values, all of the potential's other figures below and the lengths of the hops come from structures that the potential relaxed and DFT didn't. The interstitial's hops calculated in r²SCAN are one from form A to form A, of 3.38 Å, with its saddle at 1.14 eV (1.02); one from form A to form A, in which 2 atoms move together, by 2.75 and 1.77 Å, at 1.40 eV (1.06); one from form A to form A, of 3.63 Å in the ac plane, at 1.59 eV (1.08); one from form A to form B, of 2.16 Å, at 2.16 eV (1.27). DFT's steps broke off before they had settled the saddle at 2.16 eV, so that energy is only the last step's, and is no result. The potential's own energies, on structures that it relaxed and DFT didn't, give 1.06 eV in this supercell. Taken as they stand, DFT's give a path in all three directions at 1.40 eV. That figure comes from a run that broke down, so it is no result. The potential's own figures are also in doubt, since the top of a hop that may decide the barrier changes from 1.02 to 0.72 eV between supercells of 48 and 288 atoms. Within one search, any second potential only recalculates the energies, with no atom moved, and its figures aren't given here."]}, "run_times": {"this_calculation": ["The learned potential PET-MAD, relaxations and nudged elastic bands for an interstitial's hops, then single points of the smaller cell in PET-OMat (49 atoms, at least 21 paths, minima and saddles relaxed again with 289 atoms): 4.2 h on 16 vCPUs (AMD EPYC).", "The learned potential PET-MAD, finite-difference Hessian to precondition DFT's steps, 5 runs (49 atoms): 38 to 51 s each on 4 vCPUs (AMD EPYC), summing to 3.7 min.", "r²SCAN single point, 20 runs (49 atoms, 4×4×4 k-mesh): 39 s to 2.5 min each on 16 vCPUs, summing to 21 min.", "Together these used 73 vCPU-hours."]}}